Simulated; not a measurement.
{"formula": "SrCoO3", "space_group": "Pna2_1", "property": "band gap and magnetic moments under pressure", "method": {"name": "r²SCAN+U (U = 2.3 eV on Co), from cells of slightly less and more volume with the shape and atoms relaxed, at 0 K", "program": "dft", "known_error": "In our tests of r²SCAN on nine mostly stiff crystals without moments, the gap's dE/d ln V was on average 1.0 eV from the measured one and its dE/dP 7 meV per GPa, though a soft crystal's error per GPa can be many times that, and those tests say nothing of a magnet's slopes."}, "notes": ["The remaining notes are on the crystal's structure and ground state.", "In our tests on oxides, the gap in r²SCAN with a U missed measured ones by 0.5 eV on average, and was about as often too wide as too narrow.", "r²SCAN+U can choose the wrong magnetic order, or give one to a crystal that really has none.", "With a U, an order of the d orbitals can distort a crystal far more than it really does."], "caution": "Some of these results are doubtful; see the notes after them.", "values": {"gap_slope_with_pressure_meV_per_GPa": null, "gap_slope_with_log_volume_eV": null, "least_direct_gap_slope_with_log_volume_eV": null, "log_moment_slope_with_log_volume": 0.65, "hydrostatic_bulk_modulus_GPa": 89.1}, "structure": {"cell": {"a": 4.849, "b": 9.239, "c": 5.43}, "sites": [["Sr", "4a", 0.2473, 0.085, 0], ["Co", "4a", 0.098, 0.7496, 0.0015], ["O", "4a", 0.1399, 0.3273, 0.2744], ["O", "4a", 0.1477, 0.0957, 0.5021], ["O", "4a", 0.159, 0.3273, 0.7287]], "relaxed_in": "r²SCAN+U (U = 2.3 eV on Co)", "starting_structure": "a guess, made by putting other elements into another crystal's structure, and relaxing or resizing it with learned potentials"}, "ground_state": {"method": "r²SCAN+U", "program": "dft", "energy_above_hull_meV_per_atom": 1, "band_gap_eV": 1.74, "magnetic_order": "antiferromagnetic", "kind_of_order_is_decided_in_this_method": false}, "notes_on_the_results": {"notes": ["With 2% less and more volume (steps of 0.02 in ln V), and the shape and atoms relaxed, in the same magnetic order, the pressure changes by +1.87 and −1.69 GPa, which is a bulk modulus of 89.1 GPa. Each 1% of volume changes a by 0.28%, b by 0.34% and c by 0.38%.", "The r²SCAN+U gap changes by −18 meV when squeezed and by +8 meV when stretched. Those make no single slope. The squeezed side alone gives a dE/d ln V of 0.88 eV and the stretched side 0.41, and neither counts as a result.", "The least direct gap changes by −17 meV when squeezed and by +8 meV when stretched. Those make no single slope. The squeezed side alone gives a dE/d ln V of 0.85 eV and the stretched side 0.38, and neither counts as a result.", "The integral of the spin density's size, which is 0.26 μB per atom, changes by −1.27% when squeezed and by +1.35% when stretched, so d ln m/d ln V is 0.65.", "Its elastic constants didn't settle whether the structure is mechanically stable, and these results are for it with its symmetry kept.", "The remaining notes are on the crystal's structure and ground state.", "The crystal's structure is within 0.1 Å of space group Pnma.", "The crystal's relaxation began in space group Pnma with 20 atoms in the primitive cell, and didn't keep that symmetry.", "The pattern of the opposed spins is in doubt, since the order that was lowest in rougher runs seems to lack a change of structure by which the ground state gained."]}, "run_times": {"this_property": ["r²SCAN+U relaxation in a fixed cell, 9 runs (40 atoms, 96 k-points, spin-polarised): from 5.2 min (2 steps) to 37 min (15 steps) on 16 vCPUs, summing to 1.8 h.", "r²SCAN+U single point, 3 runs (20 atoms, 150 k-points, spin-polarised): 40 to 69 s each on 16 vCPUs (AMD EPYC), summing to 2.7 min.", "r²SCAN+U single point with band energies, 3 runs (20 atoms, 150 k-points, bands at 59 k-points, spin-polarised): 69 to 77 s each on 16 vCPUs (AMD EPYC), summing to 3.7 min.", "Together these used 31 vCPU-hours."]}}